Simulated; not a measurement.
{"property": "XPS core-level shifts at a defect", "host": "Hf₀.₅Zr₀.₅O₂ in hafnia's polar orthorhombic form, with Hf and Zr in alternate (001) planes", "formula": "HfZrO4", "space_group": "Pc", "defect": "W on a site of Hf next to Y on a site of Zr", "symbol": "W_Hf–Y_Zr(+1)", "charge": 1, "series": ["Core-level shifts of W in Hf₀.₅Zr₀.₅O₂ in hafnia's polar orthorhombic form, with Hf and Zr in alternate (001) planes", "Core-level shifts of Y in Hf₀.₅Zr₀.₅O₂ in hafnia's polar orthorhombic form, with Hf and Zr in alternate (001) planes", "Core-level shifts of the host's atoms around a guest on a site of Hf next to Y on a site of Zr in Hf₀.₅Zr₀.₅O₂ in hafnia's polar orthorhombic form, with Hf and Zr in alternate (001) planes"], "method": "Every value is calculated by DFT, and not measured, in the plane-wave PAW program VASP 6.6.1. The cell has 144 sites, on a lattice from r²SCAN in our DFT code, with one mean-value k-point, a cutoff of 410 eV and the PAW files Hf_sv_GW, O, W_sv, Y_sv and Zr_sv. The start is the lowest state of this charge in an earlier search of many sites, shapes and spins, in r²SCAN and HSE06. Its relaxation is in the meta-GGA r²SCAN, as a closed shell. That state's bonds, charges and core levels are used to choose at most three atoms, within 5.5 Å of the defect. On that structure, r²SCAN, the screened hybrid HSE06 and the GGA PBEsol give each one's binding energy as the difference of two total energies (ΔSCF), without and with a whole core hole. Its electron leaves the cell, the valence electrons relax, and the atoms and the other core electrons are held. The hole has no spin, and there is no spin–orbit coupling. Such an energy holds a constant of the PAW file, so only its shift is given, from a reference in the same supercell. Our own code aligns each cell with the perfect one by its far atoms' core levels, and takes out the potential of a charged defect's images, as Kumagai and Oba's point charges (Phys. Rev. B 89, 195205) in the crystal's calculated static permittivity. Bader charges are from critic2, with the smooth valence density summed in the whole density's basins, so they can differ from all-electron ones. The warm-ups start from neutral atoms' density, which in a charged cell draws a harmless warning from VASP's mixer (BRMIX).", "definitions": "A positive shift is to a higher binding energy. It's that between two peaks of one sample, with one Fermi level, in the limit of few defects. A defect that moves the Fermi level also moves all the peaks together, which isn't counted. A charged defect's own potential is counted, with no screening by free carriers or by a nearby defect of the other sign. The initial-state part is from the Kohn–Sham core level in the ground state, and the screening part is the rest, which is negative where the electrons screen the hole better than at the reference. The final state is the one that an SCF with a closed shell reached, and there are no satellites, widths or intensities. Few atoms lie beside a dilute defect, so a shift doesn't show that its peak could be seen. A small v is a vacancy.", "lab_check": "This method missed its lab check, whose mark was a mean miss of 25%. On 36 shifts of a host's atom with one or two known bonds changed, r²SCAN's mean miss was 0.63 eV, or 56% of the measured shifts' mean size (59% in HSE06 and 52% in PBEsol). Of the 34 that were measured at 0.3 eV or more, it gave 33 the right sign and 1 almost no shift, but it gave the smaller shift of Si–H in silicon the wrong sign. All are lines of O, C, Si, Ge or As, so no metal's line was checked, and none was measured at a lone defect in a bulk crystal. They are of the same bond at a surface, at an interface or in a film, where its strain, screening and charge differ. Our shift was too large in 13 of the 14 where our defect was charged (mostly O–H), and too small in 15 of the 22 where it was neutral. On 6 shifts between two forms of a guest, mostly in heavily doped or implanted samples, r²SCAN's mean miss was 2.55 eV (89%), with every sign right. Most of that miss is from two shifts in SiO₂ between forms of opposite charge, which it made about 2.5 times too large.", "known_error": "In our tests in r²SCAN, a cell about twice as large moved 35 shifts at 16 charged defects by a mean 0.02 eV (1.5% of their mean size) and at most 0.08, and 12 shifts at 6 neutral ones by a mean 0.04 eV (6%) and at most 0.15, at a deep defect in silicon. A cutoff of 600 eV with harder PAW files for the light elements moved 20 shifts by a mean 0.01 eV (0.7%). Like atoms' core levels in the perfect cells differ by up to 0.04 eV, and mostly by under 0.01, so a shift of under 0.1 eV means little. Searching 61 defects again, with three times the random moves, found a lower state at 7 of their 183 stable charges (4%).", "lines": [{"line": "W 4f", "atom": "W1", "which": "the defect's own W", "neighbours_in_r²SCAN": "7 O at 1.84 to 2.24 Å", "Bader_charge_in_r²SCAN_e": 3.05, "against": "the line of W_Hf(+2) in the same crystal", "shift_eV": {"r²SCAN": -0.2, "HSE06": -0.2, "PBEsol": -0.2}, "agreement_between_methods": "The three methods agree on the sign. They span 0.00 eV, or 0% of their mean size.", "parts_in_r²SCAN_eV": {"initial_state": -0.23, "screening": 0.03}, "alignment_and_images_included_in_r²SCAN_eV": -0.2, "reference_sites_in_r²SCAN": [{"neighbours": "7 O at 1.84 to 2.19 Å", "Bader_charge_e": 3.06}]}, {"line": "Y 3d", "atom": "Y2", "which": "the defect's own Y", "neighbours_in_r²SCAN": "8 O at 2.21 to 3.00 Å", "Bader_charge_in_r²SCAN_e": 2.25, "against": "the line of Y_Hf(-1) in the same crystal", "shift_eV": {"r²SCAN": 0.49, "HSE06": 0.51, "PBEsol": 0.48}, "agreement_between_methods": "The three methods agree on the sign. They span 0.03 eV, or 6% of their mean size.", "parts_in_r²SCAN_eV": {"initial_state": 0.49, "screening": 0.0}, "alignment_and_images_included_in_r²SCAN_eV": 0.25, "reference_sites_in_r²SCAN": [{"neighbours": "7 O at 2.16 to 2.35 Å", "Bader_charge_e": 2.24}]}, {"line": "O 1s", "atom": "O4", "which": "the O whose bonds the defect changes most, or one of several such, which is on or near a site of its own, 1.9 Å from the nearest part of the defect", "neighbours_in_r²SCAN": "1 W at 1.90 Å, 1 Y at 2.22 Å and 1 Zr at 2.23 Å", "Bader_charge_in_r²SCAN_e": -1.2, "against": "the line of O on the same kind of site in the perfect crystal", "shift_eV": {"r²SCAN": 0.62, "HSE06": 0.67, "PBEsol": 0.58}, "shift_from_the_mean_line_of_all_its_sites_eV": {"r²SCAN": 0.4, "HSE06": 0.43, "PBEsol": 0.36}, "agreement_between_methods": "The three methods agree on the sign. They span 0.09 eV, or 14% of their mean size.", "parts_in_r²SCAN_eV": {"initial_state": 0.78, "screening": -0.16}, "alignment_and_images_included_in_r²SCAN_eV": 0.07, "reference_sites_in_r²SCAN": [{"share": 0.25, "neighbours": "2 Hf at 2.12 to 2.24 Å and 2 Zr at 2.15 to 2.26 Å", "Bader_charge_e": -1.34, "shift_from_the_mean_eV": 0.21}, {"share": 0.25, "neighbours": "2 Hf at 2.13 to 2.25 Å and 2 Zr at 2.13 to 2.26 Å", "Bader_charge_e": -1.34, "shift_from_the_mean_eV": 0.23}, {"share": 0.25, "neighbours": "2 Hf at 2.04 to 2.13 Å and 1 Zr at 2.17 Å", "Bader_charge_e": -1.32, "shift_from_the_mean_eV": -0.22}, {"is_this_atom's": true, "share": 0.25, "neighbours": "2 Zr at 2.04 to 2.16 Å and 1 Hf at 2.13 Å", "Bader_charge_e": -1.32, "shift_from_the_mean_eV": -0.22}]}], "structure_in_r²SCAN": {"shape": "One W lies on a 7-fold site of Hf, with 7 O at 1.84 to 2.24 Å. One Y lies on a 7-fold site of Zr, with 8 O at 2.21 to 3.00 Å. Those two atoms are 3.75 Å apart.", "largest_force_eV_per_Å": 0.03, "triplet_above_the_closed_shell_at_this_structure_and_k_point_eV": 3.23, "nearest_and_most_shifted_atoms": {"columns": "atom, x, y and z (Å from the defect's middle), Bader charge (e), and initial-state shift (eV; O 1s, W 4f and Y 3d) from its own site in the perfect crystal, or for one of the defect's own atoms from its reference", "rows": ["W1 0.166 -1.342 -1.302 +3.05 -0.23", "Y2 -0.166 1.342 1.302 +2.25 +0.49", "O3 -0.693 0.149 -1.947 -1.14 +1.53", "O4 0.638 -0.481 0.319 -1.20 +0.78", "O5 1.076 -2.606 -2.484 -1.23 +1.01", "O6 -1.110 -2.304 -0.126 -1.25 +0.77", "O7 1.833 -0.382 -1.935 -1.25 +0.73", "O8 1.248 2.443 2.592 -1.35 -0.20", "O9 -1.419 -2.278 -2.524 -1.29 +0.37", "O10 1.412 -2.723 -0.059 -1.30 +0.29", "O11 -0.847 0.306 3.204 -1.32 -0.13", "O12 -2.039 0.332 0.474 -1.32 -0.09", "O13 -1.321 2.792 -0.063 -1.35 -0.18", "O14 -1.477 2.766 2.590 -1.34 -0.08", "O15 1.436 2.411 -0.054 -1.34 -0.03", "O16 1.785 -0.242 2.947 -1.34 +0.22", "O17 1.186 2.304 -2.551 -1.34 +0.24"]}, "references": {"W_Hf(+2)": "One W lies on a 7-fold site of Hf, with 7 O at 1.84 to 2.19 Å.", "Y_Hf(-1)": "One Y lies on a 7-fold site of Hf, with 7 O at 2.16 to 2.35 Å."}, "primitive_cell_Å": ["0.0000 5.0511 0.0000", "-0.0077 0.0000 5.0781", "5.2654 0.0000 -0.0080"], "supercell_matrix": [[-2, 1, -1], [1, -2, -1], [-1, -2, 1]], "nearest_image_Å": 12.5}, "run_times": ["r²SCAN relaxation in VASP, with core levels and a triplet's single point, 3 runs (144 atoms): 928 to 1,249 s each on 16 vCPUs (AMD EPYC, Intel Xeon).", "r²SCAN relaxation of the perfect cell in VASP, with core levels (144 atoms): 748 s on 16 vCPUs (AMD EPYC).", "r²SCAN single point in VASP, and its Bader charges in critic2, 4 runs (144 atoms): 177 to 352 s each on 16 vCPUs (AMD EPYC, Intel Xeon).", "r²SCAN single points without a core hole and with each, in VASP, from a semilocal warm-up, 4 runs (144 atoms): 664 to 1,231 s each on 16 vCPUs (AMD EPYC, Intel Xeon).", "HSE06 single point without a core hole, in VASP, from a semilocal warm-up, 4 runs (144 atoms): 1,276 to 1,937 s each on 16 vCPUs (AMD EPYC, Intel Xeon).", "HSE06 single point with a core hole, in VASP, from a semilocal warm-up, 9 runs (144 atoms): 953 to 1,484 s each on 16 vCPUs (AMD EPYC, Intel Xeon).", "PBEsol single points without a core hole and with each, in VASP, from a semilocal warm-up, 4 runs (144 atoms): 350 to 718 s each on 16 vCPUs (AMD EPYC, Intel Xeon).", "PBEsol single point without a core hole, in VASP, from a semilocal warm-up (144 atoms): 122 s on 16 vCPUs (AMD EPYC)."]}